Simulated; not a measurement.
{"formula": "TiSiSe", "space_group": "P4/nmm", "property": "relaxed structure and formation energy", "method": {"name": "r²SCAN", "program": "dft", "known_error": "On layered and molecular crystals in our tests, it missed measured formation enthalpies by 0.09 eV per atom on average, and without dispersion forces made volumes 4% too large. Its competing phases and elements may have used any of our builds. Put on one zero, their energies agreed within 0.13 meV per atom in nine of ten, but about one magnetic run in fifty ended in another state."}, "notes": ["A learned potential took the relaxation's first steps, and DFT finished it. No distortion of lower symmetry was looked for, except any that an order of spins or orbitals brings, so the crystal may be unstable against one.", "The hull is built from a list of measured and predicted phases of these elements, in the same method. Most of those were relaxed by a learned potential and then loosely by DFT, which in a few left the potential's cell as it was.", "In our tests the cohesive energies of 22 transition metals missed by 0.4 eV per atom on average, and a compound carries its elements' errors in proportion.", "The states at the Fermi level are averaged over about 0.1 eV.", "The TiSi₂ in the mixture lies 23 meV per atom below its usual form, which is in space group Fddd (COD 1532210).", "Our list of phases has no other structure of this formula, so none was compared."], "structure": {"origin_choice": 2, "cell": {"a": 3.422, "c": 8.965}, "sites": [["Ti", "2c", 0.25, 0.25, 0.2263], ["Si", "2a", 0.75, 0.25, 0], ["Se", "2c", 0.25, 0.25, 0.6543]], "relaxed_in": "r²SCAN", "before_relaxation": {"source": "a calculated one from the Open Quantum Materials Database", "space_group": "P4/nmm", "origin_choice": 2, "cell": {"a": 3.489, "c": 8.051}, "sites": [["Ti", "2c", 0.25, 0.25, 0.2514], ["Si", "2a", 0.75, 0.25, 0], ["Se", "2c", 0.25, 0.25, 0.628]]}}, "values": {"formation_energy_eV_per_atom": -0.94, "energy_above_hull_meV_per_atom": 0, "cohesive_energy_eV_per_atom": 4.9, "band_gap_eV": 0.0, "states_at_fermi_level_per_eV_per_atom": 0.23, "unenhanced_sommerfeld_coefficient_mJ_per_K2_per_mol_of_atoms": 0.53, "density_g_per_cm3": 4.9, "volume_Å3_per_atom": 17.5, "magnetic_order": "none", "dimensions_of_bonding": 2, "is_polar": false, "nearest_neighbours_Å": {"Si–Si": 2.42, "Ti–Se": 2.65}, "neighbours": {"Ti": "4 Se at 2.65 Å, 4 Si at 2.65 Å and 4 Ti at 3.42 Å", "Si": "4 Si at 2.42 Å and 4 Ti at 2.65 Å", "Se": "4 Ti at 2.65 Å"}, "lowest_mixture_of_other_formulas": [{"formula": "Ti5Se8", "space_group": "C2/m", "share_of_atoms": 0.542, "formation_energy_eV_per_atom": -1.353, "structure_is_by_analogy": true}, {"formula": "TiSi2", "space_group": "Cmcm", "share_of_atoms": 0.375, "formation_energy_eV_per_atom": -0.547, "structure_is_from": "the Materials Project"}, {"formula": "Si", "share_of_atoms": 0.083}], "energy_above_that_mixture_meV_per_atom": -2}, "notes_on_the_results": {"notes": ["Through its 4 Se, Ti shares edges with 4 Ti, and corners with 4 Ti (Ti–Se–Ti 132°). That count leaves out Si.", "The strongest bonds, judged by their lengths, form layers, and the shortest contact between those is Se–Se at 3.68 Å.", "The formation energy is relative to ω-Ti (lower in r²SCAN than its usual form), diamond Si and trigonal Se.", "No lower state came from starting with parallel spins.", "It has no gap, as the valence and conduction bands overlap, by at least 0.41 eV."]}, "run_times": {"relaxation_and_ground_state": ["The learned potential PET-MAD, first guess at the structure, which DFT may not use (6 atoms): 13 s on 4 vCPUs (AMD EPYC).", "r²SCAN single point, 4 runs (6 atoms): from 6 s (294 k-points, light settings) to 8 s (294 k-points, spin-polarised, light settings) on 4 vCPUs (AMD EPYC), summing to 30 s.", "r²SCAN relaxation, 2 runs (6 atoms, 384 k-points): 7 s (2 steps) and 24 s (10 steps) on 4 vCPUs (AMD EPYC).", "r²SCAN relaxation (6 atoms, 784 k-points, 9 steps): 13 s on 16 vCPUs (AMD EPYC).", "r²SCAN single point with band energies, 3 runs (6 atoms, 384 k-points): from 8 s (bands at 33 k-points) to 10 s (bands at 205 k-points) on 4 vCPUs (AMD EPYC), summing to 26 s.", "r²SCAN single point with band energies (6 atoms, 384 k-points, bands at 614 k-points): 7 s on 16 vCPUs (AMD EPYC).", "Together these used 12 vCPU-minutes."]}}